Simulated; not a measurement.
{"formula": "Ti3ZnC", "space_group": "Pm-3m", "property": "surface energy and work function", "of": {"face": "(1 1 0)", "terminations": ["2 Ti, with TiZnC at 1.47 Å beneath it as cut", "TiZnC, with 2 Ti at 1.47 Å beneath it as cut"]}, "method": {"name": "r²SCAN on a slab", "program": "dft", "known_error": "In our r²SCAN tests, work functions were 0.2 eV too low on average and up to 0.7 (37 faces of 16 crystals), and five elements' mean surface energies within 21% of measurement; compounds' are untested."}, "notes": ["The surface stress is rough: in our test on one face of a metal, it went from 0.8 to 1.9 N/m with the mesh and the thickness.", "The cut breaks 24.7 Ti–Ti (2.93 Å), 24.7 Ti–Zn (2.93 Å) and 8.2 Ti–C (2.07 Å) bonds per nm², for the two new faces together.", "The slab's two sides differ, so its energy and stress are their means, and any pair of numbers is in the order of the terminations.", "The slab is bare and stoichiometric. A learned potential (PET-OMat) chose its cut and starting positions, from which r²SCAN relaxed it, with its middle held. A reconstruction may have been missed, and no other thickness was tried."], "structure": {"cell": {"a": 4.149}, "sites": [["Ti", "3c", 0, 0.5, 0.5], ["Zn", "1a", 0, 0, 0], ["C", "1b", 0.5, 0.5, 0.5]], "relaxed_in": "r²SCAN", "starting_structure": "a calculated one from the Alexandria database", "slab": {"atoms": 25, "thickness_A": 14.7, "surface_cell": {"a": 4.15, "b": 5.87, "gamma": 90.0}}}, "values": {"mean_surface_energy_J_per_m2": 2.79, "work_function_eV": [3.25, 3.7], "mean_tensile_surface_stress_averaged_over_directions_N_per_m": 1.5, "outer_atoms_move_out_from_slab_middle_A": [{"Ti": -0.11}, {"Ti": 0.04, "C": -0.02, "Zn": -0.33}]}, "ground_state": {"method": "r²SCAN", "program": "dft", "energy_above_hull_meV_per_atom": 7, "magnetic_order": "none"}, "notes_on_the_results": {"notes": ["Another cut of this face gives 2.57 J/m².", "The remaining notes are on the crystal's structure and ground state.", "The crystal lies 7 meV per atom above another structure of this formula, one built by analogy with a form of Ti₃NiC, in space group Cmcm."]}, "run_times": {"this_property": ["The learned potential PET-OMat, first guess at the structure, which DFT may not use (5 atoms): 7 s on 4 vCPUs (Intel Xeon).", "The learned potential PET-OMat, screening and relaxations of candidate slabs, 3 runs (at most 112 atoms): from 30 s (1 face) to 1.8 min (7 faces) on 16 vCPUs, summing to 2.9 min.", "r²SCAN relaxation in a fixed cell, 5 runs (cell with vacuum): from 19 s (20 atoms, 81 k-points, 5 steps) to 3.2 min (60 atoms, 28 k-points, 6 steps) on 16 vCPUs, summing to 5.2 min.", "r²SCAN single point, 6 runs: from 16 s (30 atoms, 100 k-points, cell with vacuum) to 76 s (25 atoms, 140 k-points, cell with vacuum) on 16 vCPUs, summing to 4.1 min.", "r²SCAN single point, 3 runs (5 atoms): from 38 s (3,136 k-points) to 88 s (3,220 k-points) on 4 vCPUs (Intel Xeon), summing to 2.7 min.", "Together these used 3.4 vCPU-hours.", "These runs were for 5 cuts of its faces together."]}}